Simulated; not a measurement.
{"formula": "ErZnAsO", "space_group": "P4/nmm", "property": "surface energy and band edges", "of": {"face": "(0 0 1)", "terminations": ["As, with 2 Zn at 1.62 Å beneath it as cut", "Er, with 2 O at 1.06 Å beneath it as cut"]}, "method": {"name": "r²SCAN on a slab", "program": "our DFT code"}, "notes": ["The cut breaks 26.3 Er–As (3.26 Å) bonds per nm², for the two new faces together.", "The slab's two sides differ, so its energy and stress are their means, and any pair of numbers is in the order of the terminations.", "The slab is bare and stoichiometric. A learned potential (PET-OMat) chose its cut.", "The remaining notes are on the crystal's structure and ground state.", "Er is calculated as trivalent, with its 4f electrons held in the core, so their moment and levels are left out. Its PAW file is pslibrary's, regenerated with an added f projector that was set by agreement with VASP.", "The gap in r²SCAN is typically 20 to 30% too narrow, by our tests."], "caution": "Some of these results are doubtful; see the notes after them.", "values": {"mean_surface_energy_J_per_m2": null, "ionisation_energy_eV": null, "electron_affinity_eV": null}, "structure": {"origin_choice": 2, "cell": {"a": 3.901, "c": 8.821}, "sites": [["Er", "2c", 0.25, 0.25, 0.3799], ["Zn", "2a", 0.75, 0.25, 0], ["As", "2c", 0.25, 0.25, 0.817], ["O", "2b", 0.75, 0.25, 0.5]], "relaxed_in": "r²SCAN", "starting_structure": "a calculated one from the Materials Project", "slab": {"atoms": 24, "thickness_A": 26.5, "surface_cell": {"a": 3.9, "b": 3.9, "gamma": 90.0}}}, "ground_state": {"method": "r²SCAN", "program": "our DFT code", "energy_above_hull_meV_per_atom": 0, "magnetic_order_without_4f_moments": "none"}, "notes_on_the_results": {"notes": ["As cut, the slab has an electric field inside, from a polar cut or from charge that passes between its sides, and it wasn't relaxed. Another termination of this face needn't have one. Such a field tilts a slab's levels, and makes its energy depend on its thickness. So its figures are unreliable, and none is given as a value."], "on_the_method": {"known_error": "None applies, since it gives no value."}}, "run_times": {"this_property": ["The learned potential PET-OMat, first guess at the structure, which DFT may not use (8 atoms): 10 s on 4 vCPUs (AMD EPYC).", "The learned potential PET-OMat, screening and relaxations of candidate slabs, 3 runs (at most 128 atoms): from 41 s (1 face) to 3.2 min (12 faces) on 16 vCPUs, summing to 4.9 min.", "Our DFT code, r²SCAN relaxation in a fixed cell, 9 runs (cell with vacuum): from 14 s (32 atoms, 9 k-points, 5 steps) to 46 s (48 atoms, 49 k-points, 4 steps) on 16 vCPUs (AMD EPYC), summing to 4.3 min.", "Our DFT code, r²SCAN single point, 12 runs: from 8 s (8 atoms, 108 k-points) to 53 s (32 atoms, 12 k-points, cell with vacuum) on 4 vCPUs (AMD EPYC), summing to 5.8 min.", "Our DFT code, r²SCAN single point, 7 runs: from 20 s (40 atoms, 18 k-points, cell with vacuum) to 84 s (48 atoms, 100 k-points, cell with vacuum) on 16 vCPUs (AMD EPYC), summing to 4.6 min.", "Our DFT code, r²SCAN single point with band energies, 3 runs (bands at 21 k-points, cell with vacuum): from 41 s (40 atoms, 18 k-points) to 47 s (48 atoms, 12 k-points) on 16 vCPUs (AMD EPYC), summing to 2.2 min.", "Our DFT code, r²SCAN single point with band energies (8 atoms, 64 k-points, bands at 1 k-point): 7 s on 4 vCPUs (AMD EPYC).", "Our DFT code, HSE06 single point with band energies (8 atoms, 64 k-points, bands at 1 k-point): 26 s on 16 vCPUs (AMD EPYC).", "Our DFT code, HSE06 single point, 4 runs (cell with vacuum): from 5.0 min (24 atoms, 8 k-points) to 46 min (32 atoms, 16 k-points) on 16 vCPUs (AMD EPYC), summing to 1.7 h.", "Together these used 32 vCPU-hours.", "These runs were for 5 cuts of its faces together."]}}